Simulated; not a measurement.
{"formula": "K3SbSe3", "space_group": "P2_13", "property": "lattice thermal conductivity", "of": {"temperature_K": 600}, "method": {"name": "the phonons' Boltzmann equation with three-phonon, four-phonon and isotope scattering, and wave-like tunnelling between branches, on forces from r²SCAN+rVV10", "program": "The DFT code, phono3py 4.13 and FourPhonon 1.3, with our own scripts for the force constants", "known_error": "In our tests near 300 K, some in PBEsol, crystals that were too anharmonic for this method or had imaginary modes came out at 0.3 to 4 times the measured value."}, "notes": ["Wavevectors q are in the reciprocal axes of the conventional cell.", "The values leave out spin–orbit coupling.", "The remaining notes are on the crystal's structure and ground state.", "The gap in r²SCAN+rVV10 is typically 20 to 30% too narrow, by our tests."], "caution": "Some of these results are doubtful; see the notes after them.", "values": {"conductivity_W_per_m_K": null}, "structure": {"cell": {"a": 9.711}, "sites": [["K", "4a", 0.0751, 0.0751, 0.0751], ["K", "4a", 0.3138, 0.3138, 0.3138], ["K", "4a", 0.8203, 0.8203, 0.8203], ["Sb", "4a", 0.5313, 0.5313, 0.5313], ["Se", "12b", 0.0023, 0.2215, 0.3936]], "relaxed_in": "r²SCAN+rVV10", "starting_structure": "a measured one from the Crystallography Open Database"}, "ground_state": {"method": "r²SCAN+rVV10", "program": "dft", "energy_above_hull_meV_per_atom": 0, "magnetic_order": "none"}, "notes_on_the_results": {"notes": ["The conductivity isn't settled, since in displacements as large as thermal motion's at 600 K the cubic forces are 38.5% of the harmonic ones, and we trust force constants of the lattice at rest only up to 30%. The fitted force constants give no imaginary phonon.", "Its phonons' widths are on average 11.6% of their frequencies, where we trust this perturbation theory only up to 8%. Without four-phonon scattering, whose calculated rates are unsure once they are so high, the mean width would be 6.2%. The solution itself came to 0.28 W/(m K), as a mean over directions. That and the figures below may be far off, and count as no values. In our tests, crystals that were too anharmonic mostly came out at 0.4 to 0.9 times their measured conductivities, but CuI at 4 times. The force constants were fitted to the forces in 50 randomly displaced supercells, with Born charges found by perturbation theory with r²SCAN.", "The heat capacity is 1.26 MJ/(m³ K). In displacements as large as classical thermal motion's, the cubic forces are 38% of the harmonic ones. The strongest bonds set that figure, which says little of a loosely held atom. Over all the modes, most of which carry little heat, the phonons' widths are on average 11.6% of their frequencies, and would be 6.2% without four-phonon scattering. Four-phonon collisions make 18% of the scattering of those that carry the heat.", "Half of the heat is carried by phonons below 22 cm⁻¹, and nine tenths below 53, in a spectrum that reaches 226 and whose widest gap runs from 163 to 203. Half is carried by free paths of over 5.6 nm, in modes that hold 0.59% of the heat capacity. Half is carried by phonons that are faster than 1.5 km/s, and half by those that live longer than 3.2 ps. These medians follow whichever modes still carry the heat, so more scattering can raise them.", "By frequency, in steps of 20 cm⁻¹ from zero, the shares of the heat are 33, 54, 4, 2, 1 and 1%, with 5% above 120. By branch, counted from the lowest at each wavevector, the first 6 carry 34, 24, 24, 3, 2 and 0%, and the other 78 together 12%.", "These are the 8 modes with the largest shares of the heat on this mesh of 125 wavevectors, each with its number of equivalent wavevectors, its frequency, speed and lifetime, and their joint share: branch 1 at q = (1/5, 0, 0), ×6, 11 cm⁻¹, 1.5 km/s, 14 ps, 10.0%; branch 3 at q = (1/5, 1/5, 0), ×12, 27 cm⁻¹, 2.4 km/s, 3.3 ps, 9.8%; branch 3 at q = (1/5, 0, 0), ×6, 20 cm⁻¹, 2.7 km/s, 3.7 ps, 8.6%; branch 2 at q = (1/5, 0, 0), ×6, 11 cm⁻¹, 1.6 km/s, 10 ps, 8.2%; branch 1 at q = (1/5, 1/5, 0), ×12, 15 cm⁻¹, 1.5 km/s, 6.9 ps, 8.1%; branch 2 at q = (1/5, 1/5, 0), ×12, 17 cm⁻¹, 1.6 km/s, 3.2 ps, 4.6%; branch 3 at q = (1/5, 1/5, 1/5), ×8, 31 cm⁻¹, 2.0 km/s, 2.8 ps, 3.6%; branch 1 at q = (2/5, 1/5, 1/5), ×24, 26 cm⁻¹, 1.3 km/s, 2.7 ps, 3.4%. The modes nearest Γ also stand for the longer waves that the mesh misses, so their shares, and those of the lowest frequencies, depend on the mesh. The four-phonon rates are sampled at random, so the lifetime and share of a mode that is scattered mostly that way can be far off.", "It would be 11% higher without four-phonon scattering, the same with one isotope of each element, and the same by relaxation times. Tunnelling between modes gives 54% of it, or 0.15 W/(m K), which is left out of the shares of the heat above. Our own correction for the longest sound waves, which phono3py's mesh samples poorly, gives 10% of the conductivity. In grains of 100 nm, whose walls scatter every phonon, it is 0.27 W/(m K), or 96% as much. That includes 0.15 W/(m K) of tunnelling, which was calculated again with the walls' scattering added to the modes' widths. Of the heat in those grains, tunnelling aside, half is carried below 23 cm⁻¹ and nine tenths below 57, and the lowest three branches carry 81%. Tunnelling isn't calculated again for the mean values without four-phonon scattering and with one isotope of each element, but is held at 0.15 W/(m K).", "By the fitted force constants, the lowest optical mode at Γ is 37 cm⁻¹, with 46% of its kinetic energy on Se, 44% on Sb and 11% on K; and the lowest mode of the waves that double the cell, at X, is 25 cm⁻¹, moving the atoms mostly across the wavevector, with 50% of its kinetic energy on Se, 30% on Sb and 20% on K. Under 40 cm⁻¹ the fit can be off by tens of cm⁻¹, and can hide a weak instability. A mode can be low because its atoms are heavy, so these shares needn't show which atom is held most loosely.", "At 600 K its phonons are strongly damped. Heat then also shifts their frequencies, which is left out, and can change the value by a third or more.", "A separate calculation of its harmonic spectrum, by frozen waves, found no imaginary mode at its own wavevectors."]}, "run_times": {"this_property": ["Drawing of randomly displaced supercells: 2 s on 4 vCPUs (AMD EPYC).", "r²SCAN+rVV10 single point, 11 runs: from 3 s (84 atoms, 4 k-points) to 4 s (84 atoms, 12 k-points) on one H100 GPU, summing to 41 s.", "r²SCAN+rVV10 single point, 23 runs: from 24 s (112 atoms, 2 k-points) to 1.8 min (140 atoms, 2×2×2 k-mesh) on 16 vCPUs, summing to 21 min.", "r²SCAN+rVV10 single point, 20 runs: from 50 s (84 atoms, 4 k-points) to 5.7 min (112 atoms, 4 k-points) on 4 vCPUs, summing to 44 min.", "r²SCAN DFPT permittivity and Born charges with their ground state (28 atoms, 3×3×3 k-mesh, further k-points of its own for the field's response): 2.6 min on 4 vCPUs (Intel Xeon Platinum 8259CL).", "phono3py and FourPhonon, phonon Boltzmann transport with three-phonon scattering and randomly sampled four-phonon processes, after a fit of force constants to given forces (28 atoms, 125 three-phonon q-points): 2.2 min on 16 vCPUs (AMD EPYC).", "Together these used 9.3 vCPU-hours and 41 s of an H100."]}}